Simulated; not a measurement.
{"formula": "Mn2Fe3V(PO4)6", "space_group": "R3", "property": "relaxed structure and formation energy", "method": {"name": "r²SCAN+U (U = 1.7 eV on Mn, 2.5 eV on Fe and 1 eV on V)", "program": "dft", "known_error": "On oxides and halides with a U in our tests, it missed measured formation enthalpies by 0.03 eV per atom and volumes by 1% on average. Its competing phases and elements may have used one too. Put on one zero, their energies agreed within 0.13 meV per atom in nine of ten, but about one magnetic run in fifty ended in another state."}, "notes": ["A learned potential took the relaxation's first steps, and DFT finished it. No distortion of lower symmetry was looked for, except any that an order of spins or orbitals brings, so the crystal may be unstable against one.", "The hull is built from a list of measured and predicted phases of these elements, in the same method. Most of those were relaxed by a learned potential and then loosely by DFT, which in a few left the potential's cell as it was.", "The energies of the metals with a U, and of O₂, F₂ and Cl₂, each have a shift that is fitted to measured formation enthalpies.", "A label such as Mn1 counts that element's sites, in the structure's order.", "The formation energy is relative to Mn's fitted energy, Fe's fitted energy, V's fitted energy, black P (measured enthalpies usually start from red P or else from white P, which lies higher) and O₂'s fitted energy.", "Our list of phases has no other structure of this formula, so none was compared.", "The relaxed crystal is itself among the listed phases, one from the Materials Project.", "In our tests on oxides, the gap in r²SCAN with a U missed measured ones by 0.5 eV on average, and was about as often too wide as too narrow.", "r²SCAN+U can choose the wrong magnetic order, or give one to a crystal that really has none."], "structure": {"cell": {"a": 8.555, "c": 20.865}, "sites": [["Mn", "3a", 0, 0, -0.0008], ["Mn", "3a", 0, 0, 0.4996], ["Fe", "3a", 0, 0, 0.144], ["Fe", "3a", 0, 0, 0.3528], ["Fe", "3a", 0, 0, 0.6418], ["V", "3a", 0, 0, 0.8515], ["P", "9b", 0.0411, 0.6706, 0.9141], ["P", "9b", 0.0409, 0.3727, 0.4135], ["O", "9b", 0.0074, 0.1834, 0.8071], ["O", "9b", 0.0116, 0.8379, 0.9157], ["O", "9b", 0.0285, 0.1903, 0.424], ["O", "9b", 0.1427, 0.6771, 0.8541], ["O", "9b", 0.1427, 0.6836, 0.9755], ["O", "9b", 0.1436, 0.4677, 0.3542], ["O", "9b", 0.1644, 0.6839, 0.2428], ["O", "9b", 0.167, 0.4793, 0.743]], "relaxed_in": "r²SCAN+U (U = 1.7 eV on Mn, 2.5 eV on Fe and 1 eV on V)", "before_relaxation": {"source": "a calculated one from the Materials Project", "space_group": "R3", "cell": {"a": 8.642, "c": 21.108}, "sites": [["Mn", "3a", 0, 0, 0], ["Mn", "3a", 0, 0, 0.499], ["Fe", "3a", 0, 0, 0.144], ["Fe", "3a", 0, 0, 0.3526], ["Fe", "3a", 0, 0, 0.6417], ["V", "3a", 0, 0, 0.8526], ["P", "9b", 0.0402, 0.6682, 0.914], ["P", "9b", 0.0407, 0.373, 0.4136], ["O", "9b", 0.0058, 0.1845, 0.8073], ["O", "9b", 0.0155, 0.8388, 0.9164], ["O", "9b", 0.0271, 0.1899, 0.4232], ["O", "9b", 0.1398, 0.6727, 0.8539], ["O", "9b", 0.1397, 0.6774, 0.975], ["O", "9b", 0.1424, 0.4693, 0.3545], ["O", "9b", 0.163, 0.6796, 0.2428], ["O", "9b", 0.1675, 0.4795, 0.7437]]}}, "values": {"formation_energy_eV_per_atom": -2.298, "energy_above_hull_meV_per_atom": 18, "band_gap_eV": 0.92, "gap_is_direct": false, "least_direct_gap_eV": 0.95, "density_g_per_cm3": 3.38, "volume_Å3_per_atom": 12.24, "magnetic_order": "ferrimagnetic", "kind_of_order_is_decided_in_this_method": true, "net_moment_μB_per_formula_unit": 5.0, "dimensions_of_bonding": 3, "is_polar": true, "nearest_neighbours_Å": {"P–O": 1.5, "V–O": 1.8, "Fe–O": 1.91, "Mn–O": 2.19}, "neighbours": {"Mn1": "6 O (3 at 2.21 and 3 at 2.26 Å)", "Mn2": "6 O (3 at 2.19 and 3 at 2.21 Å)", "Fe1 and Fe3": "6 O at 1.91 to 2.08 Å [FeO₆ octahedron, angles 79 to 99°]", "Fe2": "6 O (3 at 1.94 and 3 at 2.13 Å) [FeO₆ octahedron, angles 77 to 99°]", "V": "6 O (3 at 1.80 and 3 at 1.96 Å) [VO₆ octahedron, angles 79 to 96°]", "P1 and P2": "4 O at 1.50 to 1.59 Å", "O1": "1 P at 1.59 Å and 1 V at 1.80 Å (P–O–V 158°)", "O2": "1 P at 1.57 Å, 1 V at 1.96 Å (P–O–V 136°) and 1 Mn at 2.26 Å", "O3, O7 and O8": "1 P at 1.53 to 1.54 Å, 1 Fe at 2.05 to 2.13 Å and 1 Mn at 2.19 to 2.21 Å", "O4, O5 and O6": "1 P at 1.50 to 1.52 Å and 1 Fe at 1.91 to 1.94 Å (P–O–Fe 150 to 154°)"}, "shortest_distances_of_other_pairs_Å": {"Mn–Fe": 2.97, "Mn–V": 3.08}, "lowest_mixture_of_other_formulas": [{"formula": "FePO4", "space_group": "P-1", "share_of_atoms": 0.5, "formation_energy_eV_per_atom": -2.197, "structure_is_from": "the Materials Project"}, {"formula": "Mn2P2O7", "space_group": "C2/m", "share_of_atoms": 0.306, "formation_energy_eV_per_atom": -2.459}, {"formula": "VO(PO4)", "space_group": "P4/n", "share_of_atoms": 0.194, "formation_energy_eV_per_atom": -2.397, "structure_is_from": "the Materials Project"}], "energy_above_that_mixture_meV_per_atom": 18}, "notes_on_the_results": {"notes": ["Through its 6 O, Mn1 shares faces with 1 Fe and 1 V, and corners with 6 P. Through its 6 O, Mn2 shares faces with 2 Fe, and corners with 6 P. Through its 6 O, each Fe shares a face with 1 Mn, and corners with 6 P. Through its 6 O, V shares a face with 1 Mn, and corners with 6 P. Through its 4 O, each P shares corners with 2 Mn, 3 Fe and 1 V.", "The FePO₄ in the mixture lies 17 meV per atom below a measured form, which is in space group P3_121 (COD 1518115).", "Occupations of the d shells' natural orbitals, out of 1 for each spin, with U = 2.5 eV on Fe and 1.7 eV on Mn and 1 eV on V: Mn1, majority 1.00 × 2, 0.99 × 3 and minority 0.07 × 2, 0.02 × 3; Mn2, majority 1.00 × 2, 0.99 × 3 and minority 0.07 × 2, 0.02 × 3; Fe1, majority 1.00, 0.99 × 4 and minority 0.21 × 2, 0.11 × 2, 0.08; Fe2, majority 1.00, 0.99 × 4 and minority 0.21 × 2, 0.10 × 2, 0.07. Other sites are left out.", "The band gap runs from the top of the valence bands at Γ in the minority spin to the bottom of the conduction bands at the zone-boundary point k = (0, 0, 1.5) in the other. The least direct gap within one spin lies at Γ. Here k is in the reciprocal axes of the conventional cell."]}, "run_times": {"relaxation_and_ground_state": ["The learned potential PET-OMat, first guess at the structure, which DFT may not use (36 atoms): 11 s on 4 vCPUs (Intel Xeon).", "r²SCAN+U single point, 47 runs (spin-polarised): from 15 s (36 atoms, 3×3×3 k-mesh) to 1.9 min (72 atoms, 32 k-points, light settings) on 16 vCPUs, summing to 35 min.", "r²SCAN+U relaxation (36 atoms, 50 k-points, spin-polarised, 7 steps): 45 s on 16 vCPUs (AMD EPYC).", "r²SCAN+U single point with band energies, 2 runs (36 atoms, 98 k-points, spin-polarised): 79 s (bands at 54 k-points) and 89 s (bands at 70 k-points) on 16 vCPUs (AMD EPYC).", "Together these used 10 vCPU-hours."]}}